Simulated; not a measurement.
{"formula": "Sc2Ru5B4", "space_group": "Pbam", "property": "optical response and colour of a metal", "method": {"name": "r²SCAN", "program": "dft", "known_error": "In our tests on 21 metals, its reflectance near 633 nm missed the measured one by 4 percentage points in the median, but by 19 to 28 in copper, TiN and AuAl₂, and in an earlier test by 38 in VN."}, "notes": ["The spectrum is that of independent particles, without local fields or spin–orbit coupling. The free electrons' damping isn't calculated, but taken as 0.1 eV. The transitions between bands are smeared by 0.1 eV, and their lifetimes, which would smooth peaks and dips, are left out.", "A reflectance is a flat surface's at normal incidence, and the colour is that of its mirror reflection in daylight. They and ε are means over polarisations. The film is free-standing and has that mean ε, and the sunlight is AM1.5G. The sphere is far smaller than the wavelength, and a value for a range is a mean over photon energy.", "The lowest plasmon is taken as the first energy at which ε₁ rises through zero with an ε₂ under 2, or under 5 if that zero is sharp. The strongest peak of energy loss can lie far higher. Over 8 eV ε₁ often grazes zero, so the plasmon can be many eV wide, and another zero could have counted. Its energy hasn't been tested against measurement."], "values": {"unscreened_plasma_energy_of_free_electrons_eV": 2.18, "least_unscreened_plasma_energy_over_polarisations_eV": 1.37, "polarisation_of_plasmon_and_onset": "along b", "lowest_plasmon_eV": 23.12, "interband_onset_eV": null, "reflectance_percent": {"450 nm": 51, "550 nm": 51, "633 nm": 49, "650 nm": 49}, "permittivity_at_633_nm": {"ε1": 21, "ε2": 18}, "interband_ε2": {"0.5 eV": 16, "0.75 eV": 19, "1 eV": 16, "1.25 eV": 15, "1.5 eV": 15, "2 eV": 18, "3 eV": 23, "5 eV": 15}, "colour_CIELAB": {"L*": 77, "a*": -1, "b*": -1, "C*": 1}, "sunlight_absorbed_by_an_opaque_piece_percent": 50, "daylight_through_a_10_nm_film_percent": 18, "width_of_hyperbolic_range_eV": 0.04, "absorption_of_a_small_sphere_in_water_um2_per_um3": {"400 to 700 nm": 7.4, "700 to 1350 nm": 2.7}, "mean_interband_ε2_from_800_to_2500_nm": 17}, "structure": {"cell": {"a": 8.483, "b": 10.012, "c": 2.988}, "sites": [["Sc", "4g", 0.1572, 0.1808, 0], ["Ru", "2b", 0, 0, 0.5], ["Ru", "4h", 0.096, 0.7378, 0.5], ["Ru", "4h", 0.1605, 0.452, 0.5], ["B", "4g", 0.0356, 0.5887, 0], ["B", "4g", 0.1477, 0.8984, 0]], "relaxed_in": "r²SCAN", "starting_structure": "a calculated one from the Materials Project"}, "ground_state": {"method": "r²SCAN", "program": "dft", "energy_above_hull_meV_per_atom": 0, "magnetic_order": "none"}, "notes_on_the_results": {"notes": ["The free electrons' plasma energy is 2.18 eV (1.4 along a, 2.8 along b and 2.2 along c). The plasmon is given for light polarised along b, where the crystal conducts best. That polarisation's ε₁ first rises through zero at 0.35 eV, but with an ε₂ of 31 that is too damped to count as a plasmon. The lowest zero that is sharp, or has little loss, is the plasmon at 23.12 eV.", "Up to 8 eV, the mean ε₂ of the transitions between bands has local peaks of 20 at 0.7 eV and 25 at 2.6 eV. For light polarised along b, the ε₂ of the transitions between bands is already over 1 at 0.3 eV, the lowest energy that is looked at, so no onset is given. A clear window, in which it stays under 1 just above the plasmon, is looked for only where the plasmon lies under 5 eV.", "At 633 nm, depending on the polarisation, it reflects 49% along a, 47% along b and 51% along c, a contrast of 4 points.", "The absorption of a small sphere of it in water has no strong, clear peak between 0.5 and 5 eV, but rises to 34 μm² per μm³ by 5 eV. The sphere's plasmon needs ε₁ near −3.5 and a small ε₂.", "From 4.46 eV to 5.23 eV, ε₁ is negative for one polarisation and positive for another, and that is the widest of several such stretches. But to count as hyperbolic it has to be larger in size than ε₂ in both, and no such range is 0.05 eV wide. Within that stretch it comes nearest at 5.05 eV, where ε is 0.34 + 13i along a, 2.1 + 13i along b and −2.9 + 18i along c."]}, "run_times": {"this_property": ["r²SCAN single point with independent-particle optics (22 atoms, 240 k-points, 120-point k-mesh for the optics, 269 bands, k·p interpolation between the k-points): 3.1 min on 4 vCPUs (AMD EPYC 9R45)."]}}